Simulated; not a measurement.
{"fragment": "Cl2", "formula": "Cl2", "face": "NbSi₂(10-12)", "about": "Part of a network of reactions for the thermal atomic layer deposition of NbSi2 on itself. The slab was cut from the crystal at rev-vdW-DF2's lattice (a = 4.810, c = 6.607 Å), and is 7.6 Å thick, with its lowest 52% of atoms held and Si outermost. In rev-vdW-DF2 it had the lowest surface energy, by only 1 to 3%, of 24 endings of 6 low-index faces that aren't polar, each in its smallest cell, at chemical potentials midway between those of the film's equilibria with its two neighbouring solids. In rev-vdW-DF2's tests of this slab with Cl, CO and an adatom, a finer k-mesh than the energies' moved an energy of adsorption by up to 0.006 eV (0.5%), a wider cell (where the site was the same) by 0.01 eV (1.0%), and more held layers by 0.03 eV (2.5%), where the percentages are of those energies' mean size.", "method": "Plane-wave PAW DFT. rev-vdW-DF2 made the structures and vibrations, from starts that learned potentials proposed, and r²SCAN+rVV10, optB88-vdW and RPBE are single points on those structures. optB88-vdW is close kin to rev-vdW-DF2, so their agreement shows little, and RPBE has no dispersion, so it binds large fragments too weakly. A star marks what is adsorbed. Each fragment is alone in its cell on a clean face, where a film that grows is crowded and rough. Energies are electronic, with no zero-point energy unless they say so. The slab is Nb27Si60, with its lowest 45 atoms held, in a cell of 1.53 nm² by 25 Å, with a dipole correction. Its k-mesh is 2×2 shifted for structures and 3×3 shifted for energies, which are extrapolated from a Gaussian smearing of 0.2 eV. Each energy had a search for lower electronic states. rev-vdW-DF2's also tested for a magnet, and the other methods have spin only where it found one. Free molecules and solids were relaxed in rev-vdW-DF2 too, in cells and meshes of their own, and each method has one cutoff for them and the slab. Atoms count as bonded within 1.22 times the sum of their covalent radii plus 0.1 Å, and hollows of different stacking aren't told apart. Wavenumbers are with the slab held still, so by the reduced mass the stretch of a bond to one of its atoms is too low, by up to about half where that atom is much the lighter.", "search": "The learned potential PET-MAD relaxed 40 starts, which were made by docking it at random sites. It then tried 16 changes to the lowest. Another learned potential relaxed 48 more starts. DFT relaxed 3 of the proposed structures.", "known_errors": ["Against 9 binding energies of H, O and small molecules on Ru, Rh and Ir, derived from measurements, the mean absolute error was 0.33 eV (29% of the mean size) in rev-vdW-DF2, 0.49 (43%) in r²SCAN+rVV10, 0.33 (29%) in optB88-vdW and 0.29 (25%) in RPBE. In rev-vdW-DF2, all of them were too strong. RPBE's error is mostly that of NH₃ and two alkanes, which it binds too weakly or not at all. In rev-vdW-DF2, 7 differences between them of over 0.2 eV (0.61 on average) were 25% off, and 100% had the right sign. So rev-vdW-DF2 missed our pass mark (0.2 eV and 25%, with differences under 50% off and 85% right in sign). Trends between faces are barely tested. No measured case had a halogen, a precursor or a large ligand, or was on Mo or a compound.", "A random 75 early fragments were searched again, about three times as hard and from another seed. In rev-vdW-DF2 that found a state over 0.1 eV lower (3% of a mean formation energy) in 6 of them, by at most 0.8 eV. The larger ones among them had had about 50 to 65 starts on PET-MAD, where later ones have 112."], "first_starts_that_became_something_else_on_PET-MAD": {"2 Cl*": 39}, "outcome": "No minimum was found in which it stays whole. In rev-vdW-DF2 the lowest of its starts relaxed to 2 Cl*.", "run_times": ["a search for a fragment's poses with the learned potential PET-MAD (89 atoms): 254 s on 16 vCPUs (AMD EPYC).", "relaxations with a learned potential, and not DFT (89 atoms): 8 s on one shared H100.", "rev-vdW-DF2 relaxation of a slab, 4 runs (87 to 89 atoms): 33 to 323 s each on 16 vCPUs (AMD EPYC).", "rev-vdW-DF2 single point on a slab, with a search for lower electronic states, 2 runs (87 atoms): 16 to 175 s each on 16 vCPUs (AMD EPYC).", "r²SCAN+rVV10 single point on a slab, with a search for lower electronic states (87 atoms): 89 s on 16 vCPUs (AMD EPYC).", "optB88-vdW single point on a slab, with a search for lower electronic states (87 atoms): 48 s on 16 vCPUs (AMD EPYC).", "RPBE single point on a slab, with a search for lower electronic states (87 atoms): 24 s on 16 vCPUs (AMD EPYC)."]}